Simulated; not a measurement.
{"formula": "HfNbRh6", "space_group": "P-6m2", "property": "Bader charges", "method": {"name": "r²SCAN, with Bader's analysis of the density", "program": "our DFT code", "known_error": "In our tests on over 100 crystals, our DFT code's and VASP's mean charges of an element differed by 0.01 e in the median, and by about 0.3 e at most, in perchlorates, where our DFT code's match a calculation with all the electrons."}, "notes": ["A Bader charge is not an oxidation state: in a salt it's usually smaller, and in an alloy it also counts how the atoms share the space.", "Our own script averages the atoms' charges, and gives any maximum of the density on a bond between two like atoms of a non-metal or metalloid to those atoms.", "Electrons between the atoms, as in an electride, count as an atom's unless the density has a maximum there.", "The values leave out spin–orbit coupling."], "structure": {"cell": {"a": 5.547, "c": 4.432}, "sites": [["Hf", "1a", 0, 0, 0], ["Nb", "1d", "1/3", "2/3", 0.5], ["Rh", "3j", 0.5019, 0.4981, 0], ["Rh", "3k", 0.8287, 0.1713, 0.5]], "relaxed_in": "r²SCAN", "starting_structure": "a calculated one from the Alexandria database"}, "values": {"mean_charges_e": {"Hf": 1.78, "Nb": 1.48, "Rh": -0.54}, "mean_basin_volumes_Å3": {"Hf": 11.6, "Nb": 12.2, "Rh": 15.7}}, "ground_state": {"method": "r²SCAN", "program": "our DFT code", "energy_above_hull_meV_per_atom": 41, "magnetic_order": "none"}, "notes_on_the_results": {"notes": ["The remaining notes are on the crystal's structure and ground state.", "The crystal lies 41 meV per atom above another structure of this formula, one built by analogy with a form of HfNbIr₆, in space group P4/mmm."]}, "run_times": {"this_property": ["Our DFT code, r²SCAN single point with Bader charges (8 atoms, 891 k-points): 17 s on 4 vCPUs (AMD EPYC)."]}}